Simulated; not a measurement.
{"formula": "TiFeP", "space_group": "P-62m", "property": "altermagnetism and spin splitting", "method": {"name": "r²SCAN", "program": "dft", "known_error": "Its classing of a given order agreed with a second analysis for all 137 antiferromagnets in our tests, so it is as sure as the calculated order and structure."}, "notes": ["The remaining notes are on the crystal's structure and ground state.", "r²SCAN can give a metal moments that are too large, or that the real one lacks, and can choose the wrong order."], "caution": "The crystal's structure or ground state is in some doubt; see the notes after the results.", "structure": {"cell": {"a": 6.195, "c": 3.384}, "sites": [["Ti", "3f", 0.4077, 0, 0], ["Fe", "3g", 0.7463, 0, 0.5], ["P", "1a", 0, 0, 0], ["P", "2d", "1/3", "2/3", 0.5]], "relaxed_in": "r²SCAN", "starting_structure": "a calculated one from the Materials Project"}, "values": {"is_altermagnet": false, "largest_spin_moment_within_a_sphere_μB": 1.93}, "ground_state": {"method": "r²SCAN", "program": "dft", "energy_above_hull_meV_per_atom": 0, "magnetic_order": "antiferromagnetic"}, "notes_on_the_results": {"notes": ["In the calculated order, spins are parallel out to 3.38 Å, and opposed in 2/3 of the Fe–Fe pairs at 4.07 Å and in none at 4.34 Å. The real crystal's pattern can be another.", "It isn't an altermagnet, since a translation takes one spin's atoms to the other's, which makes the two spins' bands the same at every k-point. None of the orders that were searched is one.", "The remaining notes are on the crystal's structure and ground state.", "An estimate puts this formula's other structure higher. It rests on a stored DFT result in the DFT code's r²SCAN.", "A non-collinear magnetic order, of which none was calculated, is likely to be lower.", "In its magnetic order, a distortion shifts atoms by up to 0.02 Å, which is averaged out in the structure that is given."]}}